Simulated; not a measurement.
{"subject": "A step of wet etching: the Si–P bond of Si(OH)₃–PH₂, attacked in water by HF₂⁻, with 3 further water molecules", "context": "The cluster is a free molecule that stands for one site of phosphorus-doped silicon, with no lattice to hold it. The etchant is met in buffered and dilute HF. Clusters and etchants are crossed systematically, so this needn't be a workable etch, and one step's rate isn't a film's etch rate.", "cluster_smiles": "O[Si:1](O)(O)[PH2:2]", "etchant_smiles": "[F-:3].F", "numbered_atoms": "1 is the centre, 2 leaves it, and 3 or an atom like it attacks. Protons on N, O, S and halogens are free to move, so the names are of the starting forms.", "total_charge": -1, "method": {"search": "A learned potential (OrbMol-v2), with a correction for the solvent that we fitted to DFT, searched at random for the complexes, intermediates and saddles, with protons passing directly or by way of the other molecules. It kept only paths on which the named etchant breaks the named bond, though a water may bind the centre too, and which leave the cluster's other bonds whole. So an attack by another of the molecules, on another bond or on a capping group may be faster. Most of that search ran on a quicker network that we taught to copy the potential, which then refined the lowest. All structures are closed shells, so no path by way of radicals, or of the solid's own electrons and holes, was searched.", "structures_and_vibrations": "B3LYP-D4 in PySCF, in a C-PCM continuum of water with SMD's radii (but at least 2 Å for metals), then converged the lowest candidates, followed each saddle downhill to both its ends by relaxations in short steps, and gave the vibrations, by differences of its forces. Its basis is def2-SVP on H to F, and def2-TZVP on heavier atoms without the main groups' f functions, with diffuse functions on N, chalcogens and halogens. Every structure, vibration and energy here is from DFT or beyond. ", "energies": "Final energies are single points by PySCF, in the def2-TZVPD basis with density fitting, in SMD's continuum of water at 25 °C, with SMD18's radii for Br and I and at least 2 Å for each metal. Elements past Kr have def2's scalar-relativistic core potentials, and there is no other relativity, no spin–orbit coupling and no counterpoise correction. The second continuum is C-PCM, with 1.2 times the van der Waals radii (1.32 Å for H, and at least 2.4 Å for metals) and no surface tensions. The values in a vacuum are on the same structures. There most ions with two or more negative charges don't bind their last electrons, which only the basis holds in. CCSD(T) is a composite estimate of its basis limit in a vacuum, with ωB97M-V's solvation energy added: Hartree–Fock in quadruple zeta, MP2's correlation extrapolated from triple and quadruple zeta (both by PySCF), and Psi4's DLPNO-CCSD(T) less its local MP2 in triple zeta, with its normal cut-offs, but for a tight one on pairs and looser ones on triples. The bases are jun-cc-pV(n+d)Z for H, B to F and Al to Cl, cc-pwCVnZ for the d block, and aug-cc-pwCVnZ less its highest diffuse shell for the heavier p block, with core potentials from Cu on. The d block's outer cores and the heavier p block's d shells are correlated, and other cores are frozen. On 14 small reactions of ours, the local approximation was 0.014 eV (0.6% of their mean size) from canonical CCSD(T) on average, and at most 0.04 eV (3%), and bound every complex a little too weakly.", "charges_and_bond_orders": "Charges, Wiberg's bond orders (both in intrinsic atomic orbitals) and frontier levels are ωB97M-V's in SMD. Atoms are numbered by their lines in that point's own structure, and angles are in degrees.", "free_energies": "A free energy adds to each method's energy the zero-point and thermal terms of a rigid rotor and harmonic oscillator, with Grimme's free-rotor entropy for soft modes, at 1 mol/L. Each state is the lowest arrangement that was found for it, with no symmetry number or entropy of conformers, so values are for one bond. Changes of conformer and of hydrogen bonds, the moves of protons away from an intermediate's centre or within the reactants' and products' complexes, and a metal's uptake of water are all taken to be fast.", "barriers_and_rates": "The barrier is the largest rise in free energy along the path, from the separate reactants, their complex, or any intermediate that is reached before that rise's top. B3LYP-D4, with estimated thermal terms, judges which minima off the path are so reached. But where such a minimum seemed deep enough to raise the barrier, and its way in lay within about 30 kJ/mol of that top, ωB97M-V at 25 °C settles it for all methods. Every method's barrier is along the path that is lowest by ωB97M-V, which needn't be its own lowest. Rates are Eyring's, with no tunnelling or recrossing. The continuum is that of pure water at 25 °C at every temperature, which is a rough stand-in for a hot or concentrated bath, and its own entropy is counted in the energy. Bringing molecules together costs a gas's entropy here, so a barrier from the separate reactants probably grows too fast with temperature, by roughly 15 kJ/mol in 100 K, and these rates give no reliable activation energy."}, "known_errors": "These calculations missed their check against measurements, in every method. On 31 measured rates of molecules in water, ωB97M-V's barriers are 13 kJ/mol (17%) off on average, which is over a hundredfold in rate. It orders 49 of 53 clearly different pairs of molecules' rates rightly, but its differences are about as far off as the measured ones are large. Against 19 etch rates of Si, Ge and their compounds, each taken as one site's barrier, it's 27 kJ/mol (30%) off, and orders only 16 of 21 clear pairs rightly, so it doesn't predict selectivities. Its 22 activation energies are 30 kJ/mol (51%) too low on average. No molecule tested an oxidation, fluoride's attack on Si, or any bond of Si or Ge but Si–O, and nothing tested HfO₂, ZrO₂, a low-k film or any III–V compound but AlN. In our own tests, three new searches in place of the one, with an earlier and less thorough way of following them up, moved 102 barriers by 4 kJ/mol (6%) on average, 13 of them by over 10, and by at most 26. Converging and vibrating the structures again in a triple-zeta basis on every atom moved 21 smaller cases' barriers by 1.2 kJ/mol (1.4%) on average, and by at most 4. The forces leave out the grid's response. Adding it, on a finer grid, moved 34 structures' free energies by 0.3 kJ/mol on average (0.4% of a typical barrier), and by at most 3.", "separate_reactants": {"about": "The zero of every level is the cluster alone at 1 mol/L, and the etchant together with its waters at 1 mol/L, each in the continuum. The etchant's waters are arranged as in a further search, for forms with fewer hydrogen bonds, whose softer vibrations lower the free energy. ", "cluster": {"centre": "Si2", "centre's_charge": 1.67, "centre's_neighbours": [{"atoms": "Si2–P5", "group": "PH₂, which leaves", "length_ang": 2.25, "bond_order": 0.91, "charge": -0.21}, {"atoms": "Si2–O1", "group": "OH", "length_ang": 1.644, "bond_order": 0.74, "charge": -0.92, "hydrogen_bonds_accepted": 0, "angle_from_the_leaving_atom": 110}, {"atoms": "Si2–O3", "group": "OH", "length_ang": 1.647, "bond_order": 0.73, "charge": -0.92, "hydrogen_bonds_accepted": 0, "angle_from_the_leaving_atom": 109}, {"atoms": "Si2–O4", "group": "OH", "length_ang": 1.64, "bond_order": 0.75, "charge": -0.91, "hydrogen_bonds_accepted": 0, "angle_from_the_leaving_atom": 117}], "highest_filled_eV": -9.519, "lowest_empty_eV": 0.674}, "etchant_with_its_waters": {"molecules": "HF₂⁻ + 3 H₂O", "highest_filled_eV": -11.33, "imaginary_modes_counted_as_real_per_cm": ["52i"]}}, "mechanism": "associative: the centre takes a new group, and the bond breaks afterwards", "lowest_path_found": [{"point": "the reactants' complex", "molecules": "SiH₅PO₃ + HF₂⁻ + 3 H₂O", "free_energy_at_25_C_kJ_per_mol": {"ωB97M-V": 18.0, "PBE0-D3(BJ)": 14.5, "r²SCAN-D4": 6.5, "LC-ωPBE-D3(BJ)": 24.7, "CCSD(T)": 25.3, "ωB97M-V in C-PCM": 11.9}, "energy_without_thermal_terms_by_ωB97M-V_kJ_per_mol": -63.6, "centre": "Si2", "centre's_charge": 1.62, "centre's_neighbours": [{"atoms": "Si2–P5", "group": "PH₂, which leaves", "length_ang": 2.245, "bond_order": 0.93, "charge": -0.19}, {"atoms": "Si2–O1", "group": "OH", "length_ang": 1.649, "bond_order": 0.72, "charge": -0.92, "hydrogen_bonds_accepted": 1, "angle_from_the_leaving_atom": 110}, {"atoms": "Si2–O3", "group": "OH", "length_ang": 1.644, "bond_order": 0.76, "charge": -0.93, "hydrogen_bonds_accepted": 0, "angle_from_the_leaving_atom": 111}, {"atoms": "Si2–O4", "group": "OH", "length_ang": 1.644, "bond_order": 0.76, "charge": -0.93, "hydrogen_bonds_accepted": 0, "angle_from_the_leaving_atom": 106}]}, {"point": "saddle 1", "what": "Between the two ends of its descents, Si2–F6 forms.", "unstable_mode_per_cm": "123i", "that_mode_mostly_changes": ["Si2–F6"], "free_energy_at_25_C_kJ_per_mol": {"ωB97M-V": 55.4, "PBE0-D3(BJ)": 59.1, "r²SCAN-D4": 53.4, "LC-ωPBE-D3(BJ)": 63.1, "CCSD(T)": 60.4, "ωB97M-V in C-PCM": 49.1}, "energy_without_thermal_terms_by_ωB97M-V_kJ_per_mol": -23.5, "centre": "Si2", "centre's_charge": 1.62, "centre's_neighbours": [{"atoms": "Si2–P5", "group": "PH₂, which leaves", "length_ang": 2.256, "bond_order": 0.9, "charge": -0.19}, {"atoms": "Si2–O1", "group": "OH", "length_ang": 1.666, "bond_order": 0.71, "charge": -0.89, "hydrogen_bonds_accepted": 1, "angle_from_the_leaving_atom": 120}, {"atoms": "Si2–O3", "group": "OH", "length_ang": 1.689, "bond_order": 0.65, "charge": -0.89, "hydrogen_bonds_accepted": 1, "angle_from_the_leaving_atom": 103}, {"atoms": "Si2–O4", "group": "OH", "length_ang": 1.663, "bond_order": 0.71, "charge": -0.89, "hydrogen_bonds_accepted": 1, "angle_from_the_leaving_atom": 117}, {"atoms": "Si2–F6", "group": "F", "length_ang": 2.207, "bond_order": 0.2, "charge": -0.65, "hydrogen_bonds_accepted": 1, "angle_from_the_leaving_atom": 80}]}, {"point": "intermediate 1", "what": "an adduct", "molecules": "SiH₅PO₃F⁻ + HF + 3 H₂O", "free_energy_at_25_C_kJ_per_mol": {"ωB97M-V": 43.2, "PBE0-D3(BJ)": 42.2, "r²SCAN-D4": 31.9, "LC-ωPBE-D3(BJ)": 50.2, "CCSD(T)": 48.3, "ωB97M-V in C-PCM": 35.2}, "energy_without_thermal_terms_by_ωB97M-V_kJ_per_mol": -47.4, "centre": "Si2", "centre's_charge": 1.66, "centre's_neighbours": [{"atoms": "Si2–P5", "group": "PH₂, which leaves", "length_ang": 2.288, "bond_order": 0.85, "charge": -0.25}, {"atoms": "Si2–O1", "group": "OH", "length_ang": 1.692, "bond_order": 0.67, "charge": -0.89, "hydrogen_bonds_accepted": 1, "angle_from_the_leaving_atom": 124}, {"atoms": "Si2–O3", "group": "OH", "length_ang": 1.759, "bond_order": 0.55, "charge": -0.9, "hydrogen_bonds_accepted": 1, "angle_from_the_leaving_atom": 93}, {"atoms": "Si2–O4", "group": "OH", "length_ang": 1.699, "bond_order": 0.66, "charge": -0.89, "hydrogen_bonds_accepted": 1, "angle_from_the_leaving_atom": 117}, {"atoms": "Si2–F6", "group": "F", "length_ang": 1.764, "bond_order": 0.45, "charge": -0.67, "hydrogen_bonds_accepted": 0, "angle_from_the_leaving_atom": 88}]}, {"point": "saddle 2", "what": "Between the two ends of its descents, Si2–P5 breaks.", "unstable_mode_per_cm": "127i", "that_mode_mostly_changes": ["Si2–P5"], "free_energy_at_25_C_kJ_per_mol": {"ωB97M-V": 52.2, "PBE0-D3(BJ)": 51.0, "r²SCAN-D4": 43.7, "LC-ωPBE-D3(BJ)": 64.8, "CCSD(T)": 54.7, "ωB97M-V in C-PCM": 45.0}, "energy_without_thermal_terms_by_ωB97M-V_kJ_per_mol": -16.3, "centre": "Si2", "centre's_charge": 1.87, "centre's_neighbours": [{"atoms": "Si2–P5", "group": "PH₂, which leaves", "length_ang": 2.916, "bond_order": 0.31, "charge": -0.55}, {"atoms": "Si2–O1", "group": "OH", "length_ang": 1.658, "bond_order": 0.72, "charge": -0.92, "hydrogen_bonds_accepted": 0, "angle_from_the_leaving_atom": 84}, {"atoms": "Si2–O3", "group": "OH", "length_ang": 1.637, "bond_order": 0.76, "charge": -0.94, "hydrogen_bonds_accepted": 0, "angle_from_the_leaving_atom": 87}, {"atoms": "Si2–O4", "group": "OH", "length_ang": 1.658, "bond_order": 0.72, "charge": -0.92, "hydrogen_bonds_accepted": 0, "angle_from_the_leaving_atom": 84}, {"atoms": "Si2–F6", "group": "F", "length_ang": 1.653, "bond_order": 0.54, "charge": -0.64, "hydrogen_bonds_accepted": 0, "angle_from_the_leaving_atom": 177}], "other_imaginary_modes_counted_as_real_per_cm": ["73i"]}, {"point": "intermediate 2", "what": "an intermediate with the bond broken and a new group on the centre", "molecules": "SiH₃O₃F + H₂P⁻ + HF + 3 H₂O", "free_energy_at_25_C_kJ_per_mol": {"ωB97M-V": 35.1, "PBE0-D3(BJ)": 29.3, "r²SCAN-D4": 20.3, "LC-ωPBE-D3(BJ)": 49.1, "CCSD(T)": 35.8, "ωB97M-V in C-PCM": 23.1}, "energy_without_thermal_terms_by_ωB97M-V_kJ_per_mol": -38.7, "centre": "Si2", "centre's_charge": 2.0, "centre's_neighbours": [{"atoms": "Si2–P5", "group": "PH₂, which leaves", "length_ang": 3.975, "bond_order": 0, "charge": -0.65}, {"atoms": "Si2–O1", "group": "OH", "length_ang": 1.609, "bond_order": 0.82, "charge": -0.94, "hydrogen_bonds_accepted": 0, "angle_from_the_leaving_atom": 48}, {"atoms": "Si2–O3", "group": "OH", "length_ang": 1.621, "bond_order": 0.77, "charge": -0.92, "hydrogen_bonds_accepted": 1, "angle_from_the_leaving_atom": 86}, {"atoms": "Si2–O4", "group": "OH", "length_ang": 1.639, "bond_order": 0.73, "charge": -0.89, "hydrogen_bonds_accepted": 1, "angle_from_the_leaving_atom": 88}, {"atoms": "Si2–F7", "group": "F", "length_ang": 1.614, "bond_order": 0.62, "charge": -0.59, "hydrogen_bonds_accepted": 0, "angle_from_the_leaving_atom": 153}]}, {"point": "saddle 3", "what": "Between the two ends of its descents, H11 moves from O1 to P5.", "unstable_mode_per_cm": "1121i", "that_mode_mostly_changes": ["O1–H11", "P5–H11"], "free_energy_at_25_C_kJ_per_mol": {"ωB97M-V": 40.9, "PBE0-D3(BJ)": 32.1, "r²SCAN-D4": 18.1, "LC-ωPBE-D3(BJ)": 53.1, "CCSD(T)": 43.4, "ωB97M-V in C-PCM": 31.2}, "energy_without_thermal_terms_by_ωB97M-V_kJ_per_mol": -24.1, "centre": "Si2", "centre's_charge": 1.97, "centre's_neighbours": [{"atoms": "Si2–P5", "group": "PH₂, which leaves", "length_ang": 3.925, "bond_order": 0, "charge": -0.48}, {"atoms": "Si2–O1", "group": "OH", "length_ang": 1.592, "bond_order": 0.91, "charge": -1.02, "hydrogen_bonds_accepted": 0, "angle_from_the_leaving_atom": 43}, {"atoms": "Si2–O3", "group": "OH", "length_ang": 1.631, "bond_order": 0.74, "charge": -0.92, "hydrogen_bonds_accepted": 1, "angle_from_the_leaving_atom": 86}, {"atoms": "Si2–O4", "group": "OH", "length_ang": 1.654, "bond_order": 0.69, "charge": -0.89, "hydrogen_bonds_accepted": 1, "angle_from_the_leaving_atom": 98}, {"atoms": "Si2–F7", "group": "F", "length_ang": 1.619, "bond_order": 0.61, "charge": -0.6, "hydrogen_bonds_accepted": 0, "angle_from_the_leaving_atom": 150}], "other_changing_bonds": [{"atoms": "O1–H11", "length_ang": 1.2, "bond_order": 0.43}, {"atoms": "P5–H11", "length_ang": 1.779, "bond_order": 0.49}]}, {"point": "the products' complex", "molecules": "SiH₃O₃F + H₃P + F⁻ + 3 H₂O", "free_energy_at_25_C_kJ_per_mol": {"ωB97M-V": -73.5, "PBE0-D3(BJ)": -66.2, "r²SCAN-D4": -80.2, "LC-ωPBE-D3(BJ)": -60.9, "CCSD(T)": -71.1, "ωB97M-V in C-PCM": -80.7}, "energy_without_thermal_terms_by_ωB97M-V_kJ_per_mol": -148.4, "centre": "Si2", "centre's_charge": 1.98, "centre's_neighbours": [{"atoms": "Si2–P5", "group": "PH₃, which leaves", "length_ang": 4.8, "bond_order": 0, "charge": 0.05}, {"atoms": "Si2–O1", "group": "OH", "length_ang": 1.618, "bond_order": 0.8, "charge": -0.96, "hydrogen_bonds_accepted": 0}, {"atoms": "Si2–O3", "group": "OH", "length_ang": 1.624, "bond_order": 0.78, "charge": -0.95, "hydrogen_bonds_accepted": 0}, {"atoms": "Si2–O4", "group": "OH", "length_ang": 1.626, "bond_order": 0.77, "charge": -0.95, "hydrogen_bonds_accepted": 0}, {"atoms": "Si2–F7", "group": "F", "length_ang": 1.616, "bond_order": 0.6, "charge": -0.6, "hydrogen_bonds_accepted": 0}]}], "barrier": {"at_25_C_kJ_per_mol": {"ωB97M-V": 55.4, "PBE0-D3(BJ)": 59.1, "r²SCAN-D4": 53.4, "LC-ωPBE-D3(BJ)": 64.8, "CCSD(T)": 60.4, "ωB97M-V in C-PCM": 49.1}, "range_over_the_methods_kJ_per_mol": 15.7, "that_range_as_percent_of_ωB97M-V's_barrier": 28, "by_ωB97M-V_it_runs": "from the separate reactants to saddle 1", "its_parts_by_ωB97M-V_kJ_per_mol": {"energy_in_a_vacuum": -95.0, "the_continuum": 71.5, "zero_point_energy": 17.4, "thermal_enthalpy": -6.5, "minus_T_times_entropy": 68.1}, "the_same_rise_by_the_structures'_B3LYP-D4_kJ_per_mol": 60.0}, "rates": [{"celsius": 25, "barrier_by_ωB97M-V_kJ_per_mol": 55.4, "log10_of_the_rate_per_second_with_1_mol_per_L_of_etchant": {"ωB97M-V": 3.1, "PBE0-D3(BJ)": 2.4, "r²SCAN-D4": 3.4, "LC-ωPBE-D3(BJ)": 1.4, "CCSD(T)": 2.2, "ωB97M-V in C-PCM": 4.2}, "log10_of_the_dilute_rate_constant_from_the_separate_reactants_by_ωB97M-V_L_per_mol_s": 3.1}, {"celsius": 80, "barrier_by_ωB97M-V_kJ_per_mol": 67.5, "log10_of_the_rate_per_second_with_1_mol_per_L_of_etchant": {"ωB97M-V": 2.9, "PBE0-D3(BJ)": 2.3, "r²SCAN-D4": 3.2, "LC-ωPBE-D3(BJ)": 1.5, "CCSD(T)": 2.1, "ωB97M-V in C-PCM": 3.8}}], "another_path": {"mechanism": "associative: the centre takes a new group, and the bond breaks afterwards", "points": ["the reactants' complex", "saddle 1", "intermediate 1", {"point": "saddle 4", "what": "Between the two ends of its descents, Si2–P5 breaks and H16 moves from F7 to P5.", "unstable_mode_per_cm": "832i", "that_mode_mostly_changes": ["F7–H16", "P5–H16"], "free_energy_at_25_C_kJ_per_mol": {"ωB97M-V": 58.2, "PBE0-D3(BJ)": 54.8, "r²SCAN-D4": 45.3, "LC-ωPBE-D3(BJ)": 56.8, "CCSD(T)": 62.9, "ωB97M-V in C-PCM": 52.9}, "energy_without_thermal_terms_by_ωB97M-V_kJ_per_mol": -15.9, "centre": "Si2", "centre's_charge": 1.76, "centre's_neighbours": [{"atoms": "Si2–P5", "group": "PH₃, which leaves", "length_ang": 2.41, "bond_order": 0.61, "charge": -0.03}, {"atoms": "Si2–O1", "group": "OH", "length_ang": 1.685, "bond_order": 0.67, "charge": -0.89, "hydrogen_bonds_accepted": 1, "angle_from_the_leaving_atom": 89}, {"atoms": "Si2–O3", "group": "OH", "length_ang": 1.673, "bond_order": 0.71, "charge": -0.92, "hydrogen_bonds_accepted": 0, "angle_from_the_leaving_atom": 86}, {"atoms": "Si2–O4", "group": "OH", "length_ang": 1.68, "bond_order": 0.68, "charge": -0.89, "hydrogen_bonds_accepted": 1, "angle_from_the_leaving_atom": 88}, {"atoms": "Si2–F6", "group": "F", "length_ang": 1.717, "bond_order": 0.5, "charge": -0.65, "hydrogen_bonds_accepted": 0, "angle_from_the_leaving_atom": 179}], "other_changing_bonds": [{"atoms": "P5–H16", "length_ang": 1.655, "bond_order": 0.6}, {"atoms": "F7–H16", "length_ang": 1.216, "bond_order": 0.33}]}, "the products' complex"], "barrier_at_25_C_kJ_per_mol": {"ωB97M-V": 58.2, "PBE0-D3(BJ)": 59.1, "r²SCAN-D4": 53.4, "LC-ωPBE-D3(BJ)": 63.1, "CCSD(T)": 62.9, "ωB97M-V in C-PCM": 52.9}}, "net_reaction": {"about": "That bond's reaction with the neutral reagent, between separate molecules in the continuum with no explicit water, each at 1 mol/L but for water, which is pure. Against eight measured equilibria, ωB97M-V's net reactions are 28 kJ/mol (109%) too favourable for the four in which HF replaces a borate's OH, and 6 (47%) off on average for the rest. Against the NBS tables (Wagman et al., J. Phys. Chem. Ref. Data 11, Suppl. 2, 1982), ωB97M-V in SMD hydrates a lone HF 14 kJ/mol (43%) too weakly, and a water 4 kJ/mol (16%) too strongly, which by itself makes the side with HF too high.", "smiles": "F + O[Si](O)(O)P >> O[Si](O)(O)F + P", "free_energy_at_25_C_kJ_per_mol": {"ωB97M-V": -132.1, "PBE0-D3(BJ)": -116.1, "r²SCAN-D4": -130.3, "LC-ωPBE-D3(BJ)": -121.5, "CCSD(T)": -130.9, "ωB97M-V in C-PCM": -135.2}, "energy_without_thermal_terms_by_ωB97M-V_kJ_per_mol": -124.1}, "other_saddles_or_held_points": {"about": "These are the structures' own B3LYP-D4 energies, with no thermal terms, above the reactants' complex. None is on the paths above.", "list": [{"between": ["the products' complex", "an adduct"], "is_a_saddle": true, "energy_kJ_per_mol": 16.8, "changing_bonds_ang": ["Si–P 2.77"]}, {"between": ["the products' complex", "an intermediate with the bond whole"], "is_a_saddle": true, "energy_kJ_per_mol": 58.5, "changing_bonds_ang": ["Si–P 2.34", "Si–F 2.49"]}, {"between": ["the reactants' complex", "an intermediate with the bond whole"], "is_a_saddle": true, "energy_kJ_per_mol": 66.1, "changing_bonds_ang": ["P–H 1.59", "F–H 1.28"]}, {"between": ["the reactants' complex", "an intermediate with the bond whole"], "is_a_saddle": true, "energy_kJ_per_mol": 73.2, "changing_bonds_ang": ["O–H 1.19", "P–H 1.61", "F–H 1.16", "F–H 1.26"]}]}, "starts_in_the_search": 8253, "series": ["Si(OH)₃ bound to a dopant, in which what changes is the group that leaves", "Si(OH)₃–PH₂ with each etchant"], "structures_ang": {"the separate cluster": ["O 1.069 0.463 -1.525", "Si 0.269 0.329 -0.095", "O -0.552 1.698 0.315", "O 1.518 0.201 0.961", "P -1.183 -1.387 -0.182", "H 0.553 0.509 -2.344", "H -1.423 1.864 -0.079", "H 1.319 0.126 1.906", "H -0.172 -2.386 -0.179", "H -1.397 -1.416 1.223"], "the reactants' complex": ["O 0.870 -0.802 -0.855", "Si -0.220 0.207 -1.572", "O -1.686 -0.534 -1.504", "O -0.232 1.668 -0.818", "P 0.394 0.609 -3.694", "F -2.453 -0.518 1.110", "F -1.350 1.424 1.609", "O 2.750 0.325 0.681", "O -0.181 -2.139 1.431", "O 0.880 0.175 2.671", "H 1.636 -0.376 -0.376", "H -2.077 -0.632 -0.605", "H -0.611 1.698 0.093", "H -0.877 1.092 -4.108", "H 0.164 -0.726 -4.124", "H -1.941 0.447 1.388", "H 2.136 0.374 1.460", "H 2.935 1.246 0.443", "H -1.074 -1.740 1.414", "H 0.215 -1.828 0.589", "H 0.581 -0.718 2.385", "H 0.139 0.749 2.384"], "saddle 1": ["O -0.282 0.803 1.252", "Si -0.092 -0.701 0.560", "O 1.502 -0.558 0.019", "O -0.749 -0.898 -0.955", "P -0.002 -2.531 1.877", "F -2.228 -0.883 1.086", "F -3.406 -0.888 3.124", "O -0.015 2.926 -0.654", "O 2.543 0.330 -2.368", "O -0.098 1.114 -2.829", "H -1.152 0.927 1.661", "H 2.175 -0.476 0.710", "H -1.708 -1.034 -0.914", "H -0.570 -1.942 3.033", "H 1.345 -2.361 2.297", "H -2.890 -0.889 2.256", "H -0.088 2.260 0.059", "H -0.057 2.384 -1.473", "H 2.211 0.016 -1.492", "H 3.133 1.070 -2.160", "H -0.438 0.401 -2.247", "H 0.868 0.929 -2.840"], "intermediate 1": ["O 0.253 -1.784 -0.259", "Si -0.926 -1.057 0.713", "O -1.265 0.068 -0.596", "O -0.460 0.218 1.734", "P -3.103 -1.750 0.832", "F -0.546 -2.193 2.008", "F 0.808 3.326 -1.178", "O 2.482 -0.180 -0.817", "O 1.714 1.804 1.034", "O 0.523 1.179 -2.177", "H 0.626 -2.576 0.155", "H -0.189 0.740 -1.614", "H -0.246 -0.081 2.630", "H -3.360 -1.880 -0.556", "H -2.900 -3.134 1.064", "H -1.873 0.779 -0.347", "H 2.373 0.508 -0.120", "H 1.764 -0.822 -0.612", "H 1.403 2.449 0.370", "H 0.908 1.292 1.280", "H 1.342 0.699 -1.895", "H 0.670 2.393 -1.651"], "saddle 2": ["O -1.736 3.009 0.466", "Si -0.085 3.160 0.510", "O 0.755 2.315 1.632", "O 0.705 3.782 -0.808", "P -0.143 0.708 -1.068", "F -0.099 4.589 1.340", "F -0.488 -2.153 2.024", "O 1.508 -0.295 1.764", "O -0.123 -4.137 -1.671", "O -1.308 -2.172 -0.207", "H -2.045 2.195 0.043", "H 0.950 1.351 1.543", "H 0.830 3.121 -1.507", "H -0.373 1.163 -2.400", "H 1.251 0.493 -1.264", "H -0.860 -2.186 1.029", "H 1.964 -0.581 0.957", "H 0.792 -0.956 1.888", "H -0.469 -5.017 -1.453", "H 0.828 -4.197 -1.484", "H -0.870 -2.890 -0.735", "H -0.983 -1.304 -0.601"], "intermediate 2": ["O -1.786 -1.686 1.299", "Si -1.220 -1.427 -0.185", "O 0.397 -1.517 -0.268", "O -1.658 0.009 -0.843", "P -0.681 0.494 3.254", "F 1.821 2.415 -0.243", "F -1.860 -2.594 -1.097", "O 1.550 -0.883 -2.539", "O 0.238 1.492 -2.319", "O 1.752 0.487 1.183", "H -1.534 -1.006 2.026", "H -0.498 1.076 -1.822", "H -2.588 0.281 -0.845", "H -0.589 0.119 4.624", "H -1.570 1.584 3.475", "H 1.121 0.011 -2.603", "H 0.849 -1.357 -1.155", "H 1.229 -1.379 -3.308", "H 0.785 1.916 -1.626", "H 1.786 1.586 0.382", "H 1.352 -0.258 0.677", "H 1.103 0.639 1.932"], "saddle 3": ["O -1.890 -1.338 1.387", "Si -1.212 -1.299 -0.052", "O 0.414 -1.406 -0.122", "O -1.622 0.036 -0.939", "P -0.694 0.505 3.395", "F 1.597 2.508 -0.675", "F -1.702 -2.580 -0.912", "O 1.648 -1.021 -2.587", "O 0.340 1.336 -2.334", "O 1.789 0.466 1.155", "H -1.457 -0.602 2.230", "H -0.451 0.969 -1.869", "H -2.505 0.420 -0.824", "H -0.853 -0.214 4.613", "H -1.760 1.414 3.647", "H 0.865 0.522 -2.563", "H 1.239 -1.320 -1.742", "H 1.299 -1.620 -3.265", "H 1.045 2.005 -1.414", "H 1.745 1.258 0.577", "H 0.951 -0.714 0.372", "H 1.213 0.674 1.923"], "the products' complex": ["O -1.353 -2.211 -0.734", "Si 0.215 -2.063 -1.105", "O 1.130 -1.621 0.161", "O 0.522 -1.148 -2.413", "P 2.242 1.828 0.839", "F -2.330 -0.593 0.925", "F 0.689 -3.535 -1.574", "O -0.183 -0.832 2.344", "O -2.174 1.555 -0.516", "O 0.174 1.439 -1.894", "H -1.778 -1.571 -0.071", "H 0.688 -1.346 1.015", "H 1.509 1.826 2.054", "H 3.128 2.868 1.225", "H 3.110 0.768 1.204", "H -1.056 -0.671 1.884", "H 0.839 1.644 -1.206", "H 0.131 0.044 2.615", "H -2.949 1.558 -1.098", "H 0.410 -0.162 -2.280", "H -2.268 0.731 0.042", "H -0.694 1.492 -1.415"], "saddle 4": ["O -0.785 -1.378 1.635", "Si -0.995 -1.456 -0.035", "O -0.656 -2.849 -0.896", "O -1.370 -0.030 -0.840", "P 1.338 -0.914 -0.307", "F -2.651 -1.876 0.133", "F 2.205 0.411 -2.695", "O 0.807 2.980 0.614", "O 0.135 2.030 -1.953", "O -0.163 1.181 2.581", "H -1.579 -1.618 2.140", "H -1.424 -3.421 -1.051", "H -2.321 0.134 -0.940", "H 1.742 -0.068 0.746", "H 2.085 -2.062 0.031", "H 1.896 -0.218 -1.702", "H 0.597 2.637 -0.283", "H 0.461 2.307 1.240", "H 0.912 1.549 -2.315", "H -0.441 1.310 -1.610", "H -0.339 0.263 2.270", "H 0.544 1.086 3.237"]}, "run_times": ["search by a learned potential (OrbMol-v2) plus a model of solvation, 2 runs (12 to 22 atoms): 333 to 928 s each on 16 vCPUs (AMD EPYC).", "convergence of saddles, with the descents to their ends, by B3LYP-D4 in C-PCM water, in PySCF, 16 runs (22 atoms): 72 to 1,393 s each on 8 vCPUs (AMD EPYC).", "relaxation of the lowest candidates by B3LYP-D4 in C-PCM water, in PySCF, 4 runs (22 atoms): 187 to 357 s each on 8 vCPUs (AMD EPYC, Intel Xeon).", "vibrations by B3LYP-D4 in C-PCM water, in PySCF, 8 runs (22 atoms): 399 to 606 s each on 16 vCPUs (AMD EPYC, Intel Xeon).", "def2-TZVPD single points in PySCF, in four functionals in SMD water, and in ωB97M-V also in C-PCM and a vacuum, 17 runs (2 to 22 atoms): 11 to 934 s each on 4 vCPUs (AMD EPYC, Intel Xeon).", "search by a learned potential (OrbMol-v2) plus a model of solvation, 4 runs (2 to 10 atoms): 11 to 146 s each on 4 vCPUs (AMD EPYC).", "relaxation of the lowest candidates by B3LYP-D4 in C-PCM water, in PySCF, 5 runs (2 to 12 atoms): 12 to 115 s each on 4 vCPUs (AMD EPYC, Intel Xeon).", "vibrations by B3LYP-D4 in C-PCM water, in PySCF, 5 runs (2 to 12 atoms): 7 to 189 s each on 4 vCPUs (AMD EPYC, Intel Xeon)."]}